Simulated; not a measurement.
{"formula": "C11H12N4O7S", "space_group": "P1", "property": "relaxed structure and formation energy", "method": {"name": "r²SCAN+rVV10", "program": "dft", "known_error": "On molecular and organic crystals with hydrogen in our tests, none with a Hubbard U, it put 14 formation energies 0.1 eV per atom below their measured enthalpies, and made volumes 5% too small, on average. Its competing phases and elements may have used any of our builds. Put on one zero, their energies agreed within 0.13 meV per atom in nine of ten, but about one magnetic run in fifty ended in another state."}, "notes": ["The hull is built from a list of measured and predicted phases of these elements, in the same method. Most of those were relaxed by a learned potential and then loosely by DFT, which in a few left the potential's cell as it was.", "The formation energy leaves out zero-point energy, which matters with so much hydrogen, and in our tests those of compounds rich in N–H bonds lay 0.06 to 0.19 eV per atom below their measured enthalpies.", "The cohesive energy is relative to free atoms, and not to free molecules.", "An organic compound can lie far above the hull and still keep, since its bonds change only over high barriers.", "The groups are judged by their atoms' distances, and leave out bonds to metals.", "A label such as C1 counts that element's sites, in the structure's order.", "The formation energy is relative to graphite, H₂ molecules, O₂ molecules, N₂ molecules and orthorhombic S₈.", "Our list of phases has no other structure of this formula, so none was compared."], "caution": "Some of these results are doubtful; see the notes after them.", "values": {"formation_energy_eV_per_atom": -0.215, "energy_above_hull_meV_per_atom": 439, "cohesive_energy_eV_per_atom": 4.64, "band_gap_eV": 1.87, "gap_is_direct": false, "least_direct_gap_eV": 1.88, "density_g_per_cm3": 1.69, "volume_Å3_per_atom": 9.65, "magnetic_order": "none", "covalent_groups_of_non_metals_per_formula_unit": {"C11H12N4O7S": 1}, "dimensions_of_bonding": 0, "is_polar": true, "nearest_neighbours_Å": {"H–O": 0.97, "H–N": 1.02, "C–H": 1.08, "O–N": 1.22, "C–N": 1.28, "O–S": 1.45}, "neighbours": {"C1, C7, C13, C15, C19 and C20": "1 H at 1.08 Å and 2 C at 1.36 to 1.42 Å (C–C–C 119 to 121°)", "C2 and C9": "1 H at 1.09 to 1.10 Å, 1 O at 1.41 Å and 2 C at 1.52 to 1.55 Å", "C3, C8, C10 and C18": "2 H at 1.09 Å (110 to 111° apart), 1 C at 1.52 to 1.54 Å and 1 S at 1.79 to 1.81 Å (C–C–S 104 to 106°)", "C4, C14, C16, C17, C21 and C22": "2 C at 1.37 to 1.43 Å and 1 N at 1.35 to 1.45 Å", "C5 and C12": "1 H at 1.09 to 1.10 Å and 3 C at 1.48 to 1.55 Å", "C6 and C11": "1 H at 1.09 Å, 1 N at 1.28 Å and 1 C at 1.48 Å (N–C–C 120 to 121°)", "H1, H2, H3, H6, H7, H8, H9, H10, H11, H12, H13, H14, H16, H18, H19, H20, H21, H22, H23 and H24": "1 C at 1.08 to 1.10 Å", "H4 and H17": "1 O at 0.97 Å, facing 1 O at 1.77 to 1.93 Å (O–H···O 156 to 168°)", "H5 and H15": "1 N at 1.02 Å, facing 1 O at 1.88 to 1.90 Å (N–H···O 124°)", "O1, O6, O9 and O14": "1 S at 1.45 to 1.46 Å", "O2 and O13": "1 H at 0.97 Å and 1 C at 1.41 Å", "O3, O4, O5, O7, O8, O10, O11 and O12": "1 N at 1.22 to 1.25 Å", "N1 and N8": "1 C at 1.28 Å and 1 N at 1.37 Å (C–N–N 115°)", "N2 and N7": "1 H at 1.02 Å, 1 C at 1.35 Å and 1 N at 1.37 Å (C–N–N 119°)", "N3, N4, N5 and N6": "2 O at 1.22 to 1.25 Å (122 to 124° apart) and 1 C at 1.43 to 1.45 Å", "S1 and S2": "2 O at 1.45 to 1.46 Å (118 to 119° apart) and 2 C at 1.79 to 1.81 Å"}, "lowest_mixture_of_other_formulas": [{"formula": "(NH4)2SO4", "space_group": "Pna2_1", "share_of_atoms": 0.429, "formation_energy_eV_per_atom": -0.92, "structure_is_from": "the Materials Project"}, {"formula": "C", "share_of_atoms": 0.257}, {"formula": "C3H3O3N3", "space_group": "C2/c", "share_of_atoms": 0.171, "formation_energy_eV_per_atom": -0.711, "structure_is_from": "the Materials Project"}, {"formula": "NH4HCO3", "space_group": "Pccn", "share_of_atoms": 0.143, "formation_energy_eV_per_atom": -0.965, "structure_is_from": "the Materials Project"}], "energy_above_that_mixture_meV_per_atom": 439}, "structure": {"cell": {"a": 5.894, "b": 8.196, "c": 14.318, "alpha": 79.65, "beta": 88.91, "gamma": 82.95}, "sites": [["C", "1a", 0, 0, 0], ["C", "1a", -0.0206, 0.5896, 0.4143], ["C", "1a", 0.0029, 0.52, 0.5201], ["C", "1a", 0.0744, 0.0239, 0.1612], ["C", "1a", 0.0821, 0.4463, 0.3634], ["C", "1a", 0.1122, 0.5061, 0.2603], ["C", "1a", 0.1315, 0.0497, 0.0645], ["C", "1a", 0.3157, 0.3802, 0.4101], ["C", "1a", 0.5253, 0.8284, 0.6496], ["C", "1a", 0.572, 0.9025, 0.5461], ["C", "1a", 0.5713, 0.8984, 0.8117], ["C", "1a", 0.5913, 0.9559, 0.7083], ["C", "1a", 0.5885, 0.3376, 0.0019], ["C", "1a", 0.6477, 0.3654, 0.9056], ["C", "1a", 0.718, 0.3862, 0.0674], ["C", "1a", 0.7641, 0.8811, 0.1288], ["C", "1a", 0.808, 0.9151, 0.029], ["C", "1a", 0.8267, 1.0011, 0.6754], ["C", "1a", 0.8298, 0.4505, 0.8743], ["C", "1a", 0.8928, 0.9393, 0.1935], ["C", "1a", 0.9104, 0.4713, 0.0396], ["C", "1a", 0.9573, 0.5066, 0.9401], ["H", "1a", -0.0306, 0.3484, 0.3744], ["H", "1a", -0.0037, 0.6154, 0.5645], ["H", "1a", 0.0408, 0.0242, 0.9253], ["H", "1a", 0.0788, 0.8047, 0.4263], ["H", "1a", 0.1685, 0.5821, 0.0876], ["H", "1a", 0.242, 0.5896, 0.2387], ["H", "1a", 0.2802, 0.1091, 0.0402], ["H", "1a", 0.3435, 0.8139, 0.658], ["H", "1a", 0.3702, 0.2503, 0.4058], ["H", "1a", 0.4476, 0.4579, 0.382], ["H", "1a", 0.4311, 0.9953, 0.5168], ["H", "1a", 0.4163, 0.8441, 0.837], ["H", "1a", 0.439, 0.2783, 0.0252], ["H", "1a", 0.4664, 0.0678, 0.6899], ["H", "1a", 0.5408, 0.81, 0.9845], ["H", "1a", 0.6067, 0.8075, 0.5016], ["H", "1a", 0.5966, 0.5897, 0.6542], ["H", "1a", 0.6747, 0.3619, 0.1417], ["H", "1a", 0.7981, 0.624, 0.3951], ["H", "1a", 0.8642, 0.1212, 0.6893], ["H", "1a", 0.8722, 0.4776, 0.7999], ["H", "1a", 0.8527, 0.9147, 0.2682], ["H", "1a", 0.8771, 0.434, 0.543], ["H", "1a", 0.962, 0.9022, 0.7035], ["O", "1a", 0.0246, 0.9149, 0.5213], ["O", "1a", 0.1085, 0.7233, 0.3843], ["O", "1a", 0.1452, 0.0752, 0.3101], ["O", "1a", 0.1768, 0.6239, 0.8173], ["O", "1a", 0.247, 0.6607, 0.9596], ["O", "1a", 0.2578, 0.2378, 0.5911], ["O", "1a", 0.3447, 0.2378, 0.8685], ["O", "1a", 0.3821, 0.1482, 0.1967], ["O", "1a", 0.4474, 0.4984, 0.5597], ["O", "1a", 0.473, 0.7263, 0.1118], ["O", "1a", 0.5523, 0.7608, 0.2535], ["O", "1a", 0.5799, 0.318, 0.7559], ["O", "1a", 0.6621, 0.6747, 0.6807], ["O", "1a", 0.767, 0.1824, 0.4999], ["N", "1a", -0.0104, 0.4576, 0.2004], ["N", "1a", 0.0359, 0.5144, 0.107], ["N", "1a", 0.1368, 0.6019, 0.9027], ["N", "1a", 0.2088, 0.0858, 0.2276], ["N", "1a", 0.5157, 0.304, 0.8385], ["N", "1a", 0.5868, 0.7846, 0.1677], ["N", "1a", 0.678, 0.8719, 0.9632], ["N", "1a", 0.725, 0.9196, 0.8688], ["S", "1a", 0.2789, 0.3994, 0.5332], ["S", "1a", 0.8188, 0.0119, 0.5491]], "relaxed_in": "r²SCAN+rVV10", "before_relaxation": {"source": "a measured one from the Crystallography Open Database", "space_group": "P1", "cell": {"a": 6.056, "b": 8.347, "c": 14.336, "alpha": 80.21, "beta": 88.95, "gamma": 84.49}, "sites": [["C", "1a", 0, 0, 0], ["C", "1a", 0.001, 0.5753, 0.4194], ["C", "1a", 0.0236, 0.5071, 0.5256], ["C", "1a", 0.0861, 0.0153, 0.1604], ["C", "1a", 0.1004, 0.4375, 0.3677], ["C", "1a", 0.1292, 0.4974, 0.2641], ["C", "1a", 0.1318, 0.0491, 0.0636], ["C", "1a", 0.3266, 0.3755, 0.4143], ["C", "1a", 0.5285, 0.8258, 0.6505], ["C", "1a", 0.5744, 0.8975, 0.5469], ["C", "1a", 0.5804, 0.8945, 0.8129], ["C", "1a", 0.5953, 0.9525, 0.7086], ["C", "1a", 0.6117, 0.3287, 0.0074], ["C", "1a", 0.6609, 0.3646, 0.911], ["C", "1a", 0.7424, 0.3765, 0.0725], ["C", "1a", 0.7822, 0.8723, 0.1291], ["C", "1a", 0.816, 0.9106, 0.0294], ["C", "1a", 0.8239, 0.9996, 0.675], ["C", "1a", 0.8341, 0.4533, 0.8791], ["C", "1a", 0.913, 0.9267, 0.1937], ["C", "1a", 0.9268, 0.4665, 0.0437], ["C", "1a", 0.9638, 0.5055, 0.9448], ["H", "1a", 0.0014, 0.3469, 0.3769], ["H", "1a", 0.0164, 0.5967, 0.563], ["H", "1a", 0.032, 0.0263, 0.9344], ["H", "1a", 0.096, 0.7795, 0.4252], ["H", "1a", 0.1605, 0.5732, 0.0949], ["H", "1a", 0.2365, 0.5714, 0.2428], ["H", "1a", 0.2558, 0.1068, 0.042], ["H", "1a", 0.3677, 0.8092, 0.6599], ["H", "1a", 0.3686, 0.2606, 0.4072], ["H", "1a", 0.4436, 0.4432, 0.3853], ["H", "1a", 0.4474, 0.9736, 0.5197], ["H", "1a", 0.458, 0.8374, 0.8376], ["H", "1a", 0.487, 0.2709, 0.0278], ["H", "1a", 0.4885, 0.0521, 0.6928], ["H", "1a", 0.5764, 0.8072, 0.9819], ["H", "1a", 0.6009, 0.8096, 0.5084], ["H", "1a", 0.6148, 0.6026, 0.657], ["H", "1a", 0.7094, 0.3492, 0.138], ["H", "1a", 0.8416, 0.6058, 0.4019], ["H", "1a", 0.8494, 0.1081, 0.6896], ["H", "1a", 0.8649, 0.4785, 0.8133], ["H", "1a", 0.8833, 0.903, 0.2597], ["H", "1a", 0.9044, 0.436, 0.5472], ["H", "1a", 0.9419, 0.9179, 0.7051], ["O", "1a", 0.0128, 0.9073, 0.5233], ["O", "1a", 0.1269, 0.7088, 0.3906], ["O", "1a", 0.1654, 0.0611, 0.3101], ["O", "1a", 0.168, 0.6306, 0.8209], ["O", "1a", 0.257, 0.6547, 0.9629], ["O", "1a", 0.2687, 0.2346, 0.5931], ["O", "1a", 0.3566, 0.2427, 0.8734], ["O", "1a", 0.394, 0.1344, 0.1965], ["O", "1a", 0.4533, 0.4907, 0.5636], ["O", "1a", 0.4861, 0.724, 0.1136], ["O", "1a", 0.5859, 0.7433, 0.2545], ["O", "1a", 0.5884, 0.318, 0.7614], ["O", "1a", 0.6622, 0.6778, 0.6809], ["O", "1a", 0.7772, 0.1676, 0.4995], ["N", "1a", 0.0103, 0.449, 0.2052], ["N", "1a", 0.0537, 0.5092, 0.1107], ["N", "1a", 0.1399, 0.6028, 0.9068], ["N", "1a", 0.2244, 0.0735, 0.2275], ["N", "1a", 0.5265, 0.3052, 0.843], ["N", "1a", 0.6078, 0.7743, 0.1687], ["N", "1a", 0.6861, 0.8677, 0.9642], ["N", "1a", 0.7271, 0.9198, 0.8688], ["S", "1a", 0.2888, 0.3928, 0.5369], ["S", "1a", 0.8184, 0.0038, 0.5497]]}}, "measured": ["Measured at 193 K: a = 6.056 Å, b = 8.347 Å, c = 14.336 Å, α = 80.21°, β = 88.95° and γ = 84.49° (Li and Lowary, MedChemComm, 2014; COD 7115261). The relaxed volume is 5.0% smaller. In the measured cell, the relaxed fractional coordinates put every atom but H within 0.17 Å of its measured place, and every H within 0.25 Å. A measured place of H is often rough, above all where it was found with X-rays, which hardly see H and put it too near the atom that it is bonded to."], "notes_on_the_results": {"notes": ["DFT reaches this structure both by itself and after a learned potential has taken the relaxation's first steps. No distortion of lower symmetry was looked for, except any that an order of spins or orbitals brings, so the crystal may be unstable against one.", "Its volume ends 5% smaller than in the measured structure from which it began. The calculation leaves out thermal and zero-point expansion.", "The strongest bonds, judged by their lengths, form separate C₁₁H₁₂O₇N₄S groups, and the shortest contact between those is H–H at 1.75 Å. Between atoms other than H it is O–O at 2.73 Å.", "No moments survive from a start with parallel spins.", "The band gap is indirect, from Γ to the zone-boundary point k = (0.5, 0.5, 0.5). The least direct gap lies at the zone-boundary point k = (0.5, 0.5, 0.5). Here k is in the reciprocal axes of the conventional cell.", "In our tests on crystals of molecules, so narrow a gap in r²SCAN+rVV10 was typically 25 to 40% narrower than HSE06's, which may itself be too narrow."]}, "run_times": {"relaxation_and_ground_state": ["The learned potential PET-MAD, first guess at the structure, which DFT may not use (70 atoms): 98 s on 4 vCPUs (AMD EPYC).", "r²SCAN+rVV10 single point, 2 runs (70 atoms, 18 k-points, spin-polarised): 42 to 64 s each on 16 vCPUs (Intel Xeon).", "r²SCAN+rVV10 relaxation, 4 runs (70 atoms): from 24 s (12 k-points, 12 steps) to 57 s (18 k-points, 2 steps) on 16 vCPUs, summing to 2.8 min.", "r²SCAN+rVV10 single point with band energies, 2 runs (70 atoms, 18 k-points): 31 s (bands at 31 k-points) and 69 s (bands at 70 k-points) on 16 vCPUs.", "Together these used 1.8 vCPU-hours."]}}